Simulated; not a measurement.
{"formula": "PtGeTe4", "space_group": "C2/m", "property": "relaxed structure and formation energy", "method": {"name": "r²SCAN+rVV10", "program": "our DFT code", "known_error": "On layered crystals in our tests, it missed measured formation enthalpies by 0.08 eV per atom and volumes by 1.9% on average. Its competing phases and elements may have used any of our builds. Put on one zero, their energies agreed within 0.13 meV per atom in nine of ten, but about one magnetic run in fifty ended in another state."}, "notes": ["A learned potential took the relaxation's first steps, and DFT finished it. No distortion of lower symmetry was looked for, except any that an order of spins or orbitals brings, so the crystal may be unstable against one.", "The values with spin–orbit coupling rest on a further run, with no atom moved. All the others leave it out. In our tests on six compounds, our DFT code and VASP differed by 0.01 eV per atom on average in the coupling's effect on the formation energy.", "The hull is built from a list of measured and predicted phases of these elements, in the same method. Most of those were relaxed by a learned potential and then loosely by DFT, which in a few left the potential's cell as it was.", "In our tests the cohesive energies of 22 transition metals missed by 0.4 eV per atom on average, and a compound carries its elements' errors in proportion.", "The states at the Fermi level are averaged over about 0.1 eV.", "A label such as Te1 counts that element's sites, in the structure's order.", "The formation energy is relative to fcc Pt, diamond Ge and trigonal Te.", "Our list of phases has no other structure of this formula, so none was compared."], "values": {"formation_energy_eV_per_atom": -0.201, "energy_above_hull_meV_per_atom": 53, "cohesive_energy_eV_per_atom": 3.57, "band_gap_eV": 0.0, "states_at_fermi_level_per_eV_per_atom": 0.35, "unenhanced_sommerfeld_coefficient_mJ_per_K2_per_mol_of_atoms": 0.82, "density_g_per_cm3": 8.26, "volume_Å3_per_atom": 26.07, "magnetic_order": "none", "formation_energy_with_spin_orbit_eV_per_atom": -0.191, "band_gap_with_spin_orbit_eV": 0.0, "states_at_fermi_level_with_spin_orbit_per_eV_per_atom": 0.36, "dimensions_of_bonding": 2, "is_polar": false, "nearest_neighbours_Å": {"Pt–Te": 2.71, "Ge–Te": 2.79}, "neighbours": {"Pt": "6 Te at 2.71 Å [PtTe₆ octahedron, angles 83 to 97°]", "Ge": "6 Te (2 at 2.79 and 4 at 2.84 Å) [GeTe₆ octahedron, angles 85 to 95°]", "Te1": "1 Pt at 2.71 Å and 2 Ge at 2.84 Å", "Te2": "2 Pt at 2.71 Å and 1 Ge at 2.79 Å"}, "lowest_mixture_of_other_formulas": [{"formula": "PtGeTe", "space_group": "Pbca", "share_of_atoms": 0.5, "formation_energy_eV_per_atom": -0.509, "structure_is_by_analogy": true}, {"formula": "Te", "share_of_atoms": 0.5}], "energy_above_that_mixture_meV_per_atom": 53}, "structure": {"cell": {"a": 13.043, "b": 4.066, "c": 6.903, "beta": 121.3}, "sites": [["Pt", "2a", 0, 0, 0], ["Ge", "2d", 0, 0.5, 0.5], ["Te", "4i", 0.1395, 0, 0.4593], ["Te", "4i", 0.37, 0, 0.0263]], "relaxed_in": "r²SCAN+rVV10", "before_relaxation": {"source": "a calculated one from the Alexandria database", "space_group": "P-1", "cell": {"a": 4.126, "b": 6.838, "c": 6.864, "alpha": 61.88, "beta": 73.15, "gamma": 72.99}, "sites": [["Pt", "1a", 0, 0, 0], ["Ge", "1h", 0.5, 0.5, 0.5], ["Te", "2i", 0.1399, 0.5371, 0.1788], ["Te", "2i", 0.3731, 0.9799, 0.2823]]}}, "notes_on_the_results": {"notes": ["The crystal's relaxation began in space group P-1 with 6 atoms in the primitive cell, and ended within 0.03 Å of the higher symmetry of space group C2/m.", "Through its 6 Te, Pt shares edges with 2 Pt and 4 Ge. Through its 6 Te, Ge shares edges with 4 Pt and 2 Ge.", "The strongest bonds, judged by their lengths, form layers, and the shortest contact between those is Te–Te at 3.33 Å.", "No lower state came from starting with parallel spins."]}, "run_times": {"relaxation_and_ground_state": ["The learned potential PET-MAD, first guess at the structure, which DFT may not use (6 atoms): 16 s on 4 vCPUs (AMD EPYC).", "Our DFT code, r²SCAN+rVV10 single point, 2 runs (6 atoms): 14 s (72 k-points, spin-polarised) and 15 s (225 k-points, light settings) on 4 vCPUs (AMD EPYC).", "Our DFT code, r²SCAN+rVV10 single point, 2 runs (6 atoms, 225 k-points, spin-polarised, light settings): 10 s each on 16 vCPUs (AMD EPYC).", "Our DFT code, r²SCAN+rVV10 relaxation, 2 runs (6 atoms, 7 steps): 22 s (288 k-points) and 34 s (640 k-points) on 16 vCPUs (AMD EPYC).", "Our DFT code, r²SCAN+rVV10 single point with band energies (6 atoms, 288 k-points, bands at 734 k-points): 17 s on 16 vCPUs (AMD EPYC).", "Our DFT code, r²SCAN+rVV10 single point with density of states (6 atoms, 160 k-points, 1,280-point k-mesh for the density of states): 12 s on 16 vCPUs (AMD EPYC).", "Our DFT code, r²SCAN+rVV10+SOC single point with density of states (6 atoms, 160 k-points, 1,280-point k-mesh for the density of states): 38 s on 16 vCPUs (AMD EPYC).", "Together these used 41 vCPU-minutes."]}}